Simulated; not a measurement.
{"formula": "Au4In3Ga4", "space_group": "Immm", "property": "Mössbauer parameters", "of": {"nucleus": "197Au"}, "method": {"name": "r²SCAN", "program": "dft", "known_error": "Those of linear gold(I) were 11 to 38% too small, and those of square-planar gold(III) up to 1.9 mm/s off, most of all where the measured one is near zero."}, "notes": ["Spin–orbit coupling is left out, which can move the gradients at and beside Au and In. In our tests it moved some heavy elements' by next to nothing, and Bi's in Bi₂Se₃ by over half.", "The line was fitted to shifts from −1.47 to +2.45 mm/s, so one outside that range may be further off."], "values": {"sites": {"Au1": {"isomer_shift_mm_per_s": null, "quadrupole_splitting_mm_per_s": -2.29, "Vzz_1e21_V_per_m2": -21.3, "asymmetry": 0.29, "Vzz_axis": "along c (towards a neighbouring Ga)"}, "Au2": {"isomer_shift_mm_per_s": null, "quadrupole_splitting_mm_per_s": -2.44, "Vzz_1e21_V_per_m2": -22.7, "asymmetry": 0.27, "Vzz_axis": "along b"}}}, "structure": {"cell": {"a": 3.722, "b": 8.165, "c": 14.52}, "sites": [["Au", "4g", 0, 0.2362, 0], ["Au", "4i", 0, 0, 0.2695], ["In", "2c", 0.5, 0.5, 0], ["In", "4j", 0.5, 0, 0.1042], ["Ga", "8l", 0, 0.2927, 0.1758]], "relaxed_in": "r²SCAN", "starting_structure": "a calculated one from the Alexandria database"}, "ground_state": {"method": "r²SCAN", "program": "dft", "energy_above_hull_meV_per_atom": 99, "magnetic_order": "none"}, "notes_on_the_results": {"notes": ["The parameters are for atoms at rest. Velocities are for the γ ray of 77.3 keV. The splitting has the sign of eQVzz, for the ground level's tabulated quadrupole moment Q of +547 mb (Stone, IAEA, INDC(NDS)-0833, 2021). A site's number counts its element's sites in the structure's order.", "At Au1 the isomer shift comes out as +4.43 mm/s.", "At Au2 the isomer shift comes out as +4.28 mm/s.", "By Löwdin's projections in the DFT code, Au1's d orbitals hold 9.61 electrons, and dxy + dx²−y² − (dxz + dyz)/2 − dz² is +0.07, with z along the axis of Vzz; Au2's d orbitals hold 9.54 electrons, and dxy + dx²−y² − (dxz + dyz)/2 − dz² is +0.06, with z along the axis of Vzz. These counts move charge from anions to cations, so they compare only between sites with like neighbours, and to about 0.03 electron. A positive imbalance makes Vzz more positive, but uneven p orbitals, which aren't counted, often outweigh it.", "The isomer shift is against a source in Pt, from the density at the nucleus by a straight line that is fitted to the measured shifts of 12 sites. It misses those by nearly a fifth of their range, so the shift isn't given as a value."]}, "run_times": {"this_property": ["r²SCAN single point with electric field gradients (11 atoms, 1,080 k-points): 71 s on 4 vCPUs (Intel Xeon).", "r²SCAN single point with electric field gradients on a coarser k-mesh as a check (11 atoms, 480 k-points): 18 s on 4 vCPUs (Intel Xeon).", "r²SCAN single point (11 atoms, 480 k-points): 26 s on 16 vCPUs (Intel Xeon).", "Together these used 13 vCPU-minutes."]}}